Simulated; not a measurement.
{"formula": "La7Co2Ag2", "space_group": "Cmmm", "property": "relaxed structure and formation energy", "method": {"name": "r²SCAN", "program": "dft", "known_error": "On alloys and other crystals with few anions or none in our tests, it missed measured formation enthalpies by 0.05 eV per atom and volumes by 1.5% on average. Its competing phases and elements may have used any of our builds. Put on one zero, their energies agreed within 0.13 meV per atom in nine of ten, but about one magnetic run in fifty ended in another state."}, "notes": ["A learned potential took the relaxation's first steps, and DFT finished it. No distortion of lower symmetry was looked for, except any that an order of spins or orbitals brings, so the crystal may be unstable against one.", "The hull is built from a list of measured and predicted phases of these elements, in the same method. Most of those were relaxed by a learned potential and then loosely by DFT, which in a few left the potential's cell as it was.", "In our tests the cohesive energies of 22 transition metals missed by 0.4 eV per atom on average, and a compound carries its elements' errors in proportion.", "The states at the Fermi level are averaged over about 0.1 eV.", "A label such as La1 counts that element's sites, in the structure's order.", "The formation energy is relative to double hcp La, ferromagnetic fcc Co (lower in r²SCAN than its usual form) and fcc Ag.", "Our list of phases has no other structure of this formula, so none was compared.", "r²SCAN puts the magnetic metals Cr, Fe and Co too low in energy beside many of their compounds, so one that has been made can seem unstable, most of all where that element is among its competing phases. In our tests, the formation energies of CoSb, Co₂P, Zr₂Co, HfCo₂, FeGe, FeSi and Cr₃Si lay about 0.1 to 0.2 eV per atom above measured ones, but those of Pt's alloys with Cr or Fe (CrPt₃, FePt, FePt₃ and Fe₃Pt) lay about as far below."], "structure": {"cell": {"a": 7.844, "b": 11.739, "c": 7.108}, "sites": [["La", "2a", 0, 0, 0], ["La", "4l", 0, 0.5, 0.2395], ["La", "8m", 0.25, 0.25, 0.2494], ["Co", "4i", 0, 0.2961, 0], ["Ag", "4h", 0.1701, 0, 0.5]], "relaxed_in": "r²SCAN", "before_relaxation": {"source": "a calculated one from the Alexandria database", "space_group": "Cmmm", "cell": {"a": 7.883, "b": 11.705, "c": 7.162}, "sites": [["La", "2a", 0, 0, 0], ["La", "4l", 0, 0.5, 0.2381], ["La", "8m", 0.25, 0.25, 0.2505], ["Co", "4i", 0, 0.298, 0], ["Ag", "4h", 0.1723, 0, 0.5]]}}, "values": {"formation_energy_eV_per_atom": -0.039, "energy_above_hull_meV_per_atom": 94, "cohesive_energy_eV_per_atom": 3.92, "band_gap_eV": 0.0, "states_at_fermi_level_per_eV_per_atom": 0.93, "unenhanced_sommerfeld_coefficient_mJ_per_K2_per_mol_of_atoms": 2.19, "density_g_per_cm3": 6.63, "volume_Å3_per_atom": 29.75, "magnetic_order": "none", "dimensions_of_bonding": 3, "is_polar": false, "nearest_neighbours_Å": {"Ag–Ag": 2.67, "La–Co": 2.7}, "neighbours": {"La1": "2 Co at 3.48 Å, 4 Ag at 3.80 Å and 12 La (8 at 3.95 and 4 at 4.28 Å)", "La2": "2 Co at 2.94 Å, 2 Ag at 3.18 Å and 8 La (6 at 3.40 to 3.70 and 2 at 4.28 Å)", "La3": "2 Co at 2.70 Å (98° apart), 2 Ag at 3.49 Å and 8 La at 3.53 to 3.95 Å", "Co": "7 La (4 at 2.70, 2 at 2.94 and 1 at 3.48 Å)", "Ag": "1 Ag at 2.67 Å and 8 La (2 at 3.18, 4 at 3.49 and 2 at 3.80 Å)"}, "lowest_mixture_of_other_formulas": [{"formula": "La3CoAg", "space_group": "Pnma", "share_of_atoms": 0.682, "formation_energy_eV_per_atom": -0.143, "structure_is_by_analogy": true}, {"formula": "La4Co", "space_group": "I4_1/amd", "share_of_atoms": 0.227, "formation_energy_eV_per_atom": -0.05, "structure_is_from": "Alexandria"}, {"formula": "LaAg", "space_group": "Pnma", "share_of_atoms": 0.091, "formation_energy_eV_per_atom": -0.268, "structure_is_by_analogy": true}], "energy_above_that_mixture_meV_per_atom": 94}, "notes_on_the_results": {"notes": ["No lower state came from starting with parallel or opposed spins."]}, "run_times": {"relaxation_and_ground_state": ["The learned potential PET-OMat, first guess at the structure, which DFT may not use (11 atoms): 13 s on 4 vCPUs (AMD EPYC).", "r²SCAN single point, 2 runs (11 atoms): 32 s (150 k-points, light settings) and 93 s (36 k-points, spin-polarised) on 4 vCPUs (Intel Xeon).", "r²SCAN single point, 12 runs (11 atoms): from 19 s (300 k-points) to 93 s (150 k-points, spin-polarised, light settings) on 16 vCPUs (Intel Xeon), summing to 7.5 min.", "r²SCAN relaxation (11 atoms, 128 k-points, 6 steps): 21 s on 16 vCPUs (Intel Xeon).", "r²SCAN single point with band energies (11 atoms, 150 k-points, bands at 136 k-points): 32 s on 16 vCPUs (Intel Xeon).", "Together these used 2.4 vCPU-hours."]}}